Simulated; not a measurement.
{"what": "The least recoil energy that knocks MgCl off a surface, as in sputtering and in the ion step of plasma atomic layer etching", "surface": "bare MgO(100), then modified (O replaced by 2 Cl: 1 in the cell, or 0.7 per nm²)", "kick": "It's given to the group MgCl, led by its Mg, with ligands that it shared with its neighbours, along the outward normal. All its atoms get the same velocity, whereas a real collision usually hits one. Of a recoil of the Mg alone, only 41% would be the motion of the group as a whole, so its threshold could be quite different.", "series": "Other records change the material, its ending, the modifier, its coverage, the kicked atoms or the angle.", "method": "Born–Oppenheimer molecular dynamics in plane-wave PAW DFT, with r²SCAN in VASP, a cutoff of 400 eV and no dipole correction. It has Γ alone, Gaussian smearing of 0.08 eV, whose free energy it follows, and the PAW files Cl, Mg and O.", "search": "The kicked atoms are given one common velocity, and the rest start still, at 0 K. Velocity Verlet moves them on VASP's forces, with no thermostat and a time step that keeps each move under about 0.1 Å. As bonds stretch, the electrons are solved again from spin-polarised starts, and a lower state is taken. A trial near the threshold then goes back to about where that state became the lower. The energy that it still gains is added to the outward motion of the kicked atoms and their ligands. A trial ends once the leading atom has turned back, or has come clear, with whatever it carries, by 2.5 Å more than the covalent radii's sum and at least 4 Å, or by 0.8 Å less once it's over the whole slab and pulled by under 0.2 eV/Å. One that does neither in 1.6 ps or 700 steps, or that nears the slab's next image, counts as not leaving. One that is clear counts as leaving if it has energy to spare. That is its kinetic energy along the normal, less the binding that remains and the numerical drift of the total energy, of which a hot molecule, or one with atoms that weren't kicked, is charged only its rise's share. The binding comes from the slab and the fragment calculated apart, each neutral and as it stands. Kicks are tried until one that takes it off and one that doesn't lie within 6%. That assumes that a stronger kick never does less, which can fail where the atom runs into others or can take them with it. Where that seemed likely, a weaker kick was tried too.", "limits": "This is one site and one direction, and counts only the first flight. What leaves is taken to be neutral, and the electrons stay in their lowest state that was found. Their total spin is free to change, which a real flight may be too quick for, and would then cost more. There are no vibrations, which would spread the threshold, and no spin–orbit coupling, which would lower it for a heavy open-shell atom. It isn't the ion energy at which sputtering begins, since an ion passes on only part of its energy, and that has to be turned outwards.", "check_against_measurements": "Three thresholds in r²SCAN were checked against electron-beam damage. A threshold's largest part is the energy to free an atom, which was checked by 24 elements' cohesive energies, without zero-point or spin–orbit terms. In r²SCAN those are a mean of 0.36 eV (6%) off, and the differences between elements 0.51 eV (25%), of which 94% have the right sign. The three thresholds meet the marks that were set beforehand, and those differences miss theirs, of 20%. Neither check has a surface of this sort, so it's unchecked.", "slab": "Mg₄₈Cl₂O₄₇, over 141 Å². The slab was cut from the bulk crystal, with 3 planes, of which the lowest is held. Its back is bare and relaxed. The modified layer is the lowest, in r²SCAN+rVV10 in our DFT code, of those that learned potentials proposed after 6,086 trial structures. A plasma leaves a layer that is less ordered, and often thicker. Its lattice is r²SCAN+rVV10's, from our DFT code. Its free atoms were relaxed in r²SCAN in VASP, to a largest force of 0.04 eV/Å.", "threshold_in_r²SCAN": {"eV": 14.8, "between_eV": [14.39, 15.18], "found": "as the middle of those two kicks, to within 2.7%", "the_Mg_leaves_just_above_it_as": "MgCl", "ratio_to_the_frozen_removal_energy": 1.39}, "the_kicked_atoms": {"about": "In r²SCAN, before the kick. Bonds are judged by distance, up to 1.25 times the covalent radii's sum, but none is counted between a compound's cations, and only one for an H on a non-metal. Bader's charges scatter by about 0.1 e between like atoms.", "kicked_mass_Da": 59.8, "depth_of_the_Mg_under_the_highest_atom_Å": 2.45, "bonds_to_the_rest_Å": {"Mg–O": [1.97, 2.08, 2.09, 2.11], "Cl–Mg": [2.52, 2.57, 2.57]}, "bonds_within_the_group_Å": {"Mg–Cl": [2.55]}, "Bader_charges_e": {"the_kicked_Mg": 1.67, "the_whole_group": 0.78, "mean_of_the_atoms_that_hold_it": {"Mg": 1.67, "O": -1.67}}, "the_slab's_gap_on_these_k_points_eV": 3.77}, "frozen_removal_energy": {"about": "The energy to take the kicked atoms far away with every atom frozen, theirs and the slab's, as single points on the r²SCAN structure. The slab and the free atoms are each neutral, and each the lowest that a few starting spins led to. The other methods start from r²SCAN's electronic states, and only rVV10 has long-range dispersion. Nothing relaxes, so it's more than a desorption energy.", "eV": {"r²SCAN": 10.63, "r²SCAN+rVV10": 10.9, "PBEsol": 10.16, "RPBE": 8.84, "HSE06": 10.64}, "the_methods": "agree that it costs energy", "spread_eV": 2.06, "spread_%_of_r²SCAN's": 19.4, "moments_in_r²SCAN_μB": {"free MgCl": 1, "the slab that is left": 1.0}}, "trials_in_r²SCAN": [{"kick_eV": 14.39, "outcome": "the Mg turned back", "after_fs": 191, "steps_calculated": 92, "highest_rise_of_the_group's_centre_Å": 4.61, "drift_of_the_total_energy_%_of_the_kick": 1.2}, {"kick_eV": 15.18, "outcome": "MgCl leaves", "after_fs": 153, "steps_calculated": 87, "highest_rise_of_the_group's_centre_Å": 5.28, "kinetic_energy_along_the_normal_eV": 0.68, "binding_that_remains_eV": 0.35, "spare_eV": 0.19, "gained_by_changes_of_spin_state_eV": 0.03, "drift_of_the_total_energy_%_of_the_kick": 1.4}], "the_slowest_flight_that_left": {"about": "In r²SCAN, after the kick of 15.18 eV. The rise, the kinetic energy and the pull are along the normal, for the centre of mass of the kicked atoms with any ligands that hung on them, less any that have broken away. Their moment is that within the PAW spheres, which hold only part of it.", "columns": ["fs", "rise_Å", "kinetic_energy_eV", "the_cell's_potential_energy_eV", "pull_back_eV_per_Å", "moment_μB"], "rows": [[7.74, 0.54, 14.31, 0.86, 2.81, 0.0], [15.67, 1.06, 12.47, 2.47, 4.03, 0.0], [23.95, 1.56, 10.35, 4.06, 4.29, 0.0], [32.64, 2.04, 8.36, 5.55, 4.03, 0.0], [43.32, 2.56, 6.37, 7.21, 3.62, 0.0], [54.63, 3.03, 4.74, 8.3, 3.22, 0.0], [68.51, 3.53, 3.27, 9.11, 2.69, 0.0], [85.85, 4.03, 2.09, 10.42, 1.98, 0.0], [106.07, 4.5, 1.3, 11.48, 1.46, 0.0], [135.38, 5.02, 0.77, 11.44, 0.57, 0.14]], "hardest_pull_eV_per_Å": 4.3, "at_a_rise_of_Å": 1.48, "as_MgCl_comes_clear": {"angle_from_the_normal_deg": 50, "kinetic_energy_of_its_sideways_motion_eV": 0.96, "kinetic_energy_of_its_rotation_and_vibration_eV": 1.76, "kinetic_energy_of_the_slab_eV": 1.16, "largest_move_of_an_atom_of_the_slab_Å": 0.79}}, "tests_of_the_method": {"The frozen removal energy in r²SCAN on a shifted 2×2 mesh": {"eV": 10.66, "difference_eV": 0.03, "difference_%": 0.3}, "The frozen removal energy in r²SCAN with harder or semicore PAW files at 600 eV": {"eV": 10.52, "difference_eV": -0.11, "difference_%": -1.1}}, "structure": {"about": "In Å, with atoms counted from 0.", "cell": [[11.866, 0.0, 0.0], [0.0, 11.866, 0.0], [0.0, 0.0, 20.7]], "symbols": ["Mg", "Mg", "Mg", "Mg", "Mg", "Mg", "Mg", "Mg", "Mg", "Mg", "Mg", "Mg", "Mg", "Mg", "Mg", "Mg", "O", "O", "O", "O", "O", "O", "O", "O", "O", "O", "O", "O", "O", "O", "O", "O", "Mg", "Mg", "Mg", "Mg", "Mg", "Mg", "Mg", "Mg", "Mg", "Mg", "Mg", "Mg", "Mg", "Mg", "Mg", "Mg", "O", "O", "O", "O", "O", "O", "O", "O", "O", "O", "O", "O", "O", "O", "O", "O", "Mg", "Mg", "Mg", "Mg", "Mg", "Mg", "Mg", "Mg", "Mg", "Mg", "Mg", "Mg", "Mg", "Mg", "Mg", "Mg", "O", "O", "O", "O", "O", "O", "O", "O", "O", "O", "O", "O", "O", "O", "O", "Cl", "Cl"], "positions": [[11.847, 11.859, 2.04], [11.847, 2.96, 2.04], [11.847, 5.926, 2.04], [11.847, 8.892, 2.04], [2.948, 11.859, 2.04], [2.948, 2.96, 2.04], [2.948, 5.926, 2.04], [2.948, 8.892, 2.04], [5.915, 11.859, 2.04], [5.915, 2.96, 2.04], [5.915, 5.926, 2.04], [5.915, 8.892, 2.04], [8.881, 11.859, 2.04], [8.881, 2.96, 2.04], [8.881, 5.926, 2.04], [8.881, 8.892, 2.04], [1.464, 1.476, 2.0], [1.464, 4.442, 2.0], [1.464, 7.408, 2.0], [1.464, 10.375, 2.0], [4.431, 1.476, 2.0], [4.431, 4.442, 2.0], [4.431, 7.408, 2.0], [4.431, 10.375, 2.0], [7.397, 1.476, 2.0], [7.397, 4.442, 2.0], [7.397, 7.408, 2.0], [7.397, 10.375, 2.0], [10.364, 1.476, 2.0], [10.364, 4.442, 2.0], [10.364, 7.408, 2.0], [10.364, 10.375, 2.0], [1.471, 1.479, 4.142], [1.479, 4.458, 4.116], [1.471, 7.403, 4.12], [1.485, 10.36, 4.111], [4.455, 1.494, 4.13], [4.454, 4.435, 4.134], [4.434, 7.404, 4.109], [4.436, 10.375, 4.116], [7.399, 1.509, 4.154], [7.389, 4.428, 4.121], [7.389, 7.4, 4.112], [7.38, 10.365, 4.108], [10.339, 1.493, 3.996], [10.328, 4.422, 4.168], [10.362, 7.402, 4.106], [10.362, 10.372, 4.133], [11.819, 11.889, 4.177], [11.818, 2.929, 4.186], [11.846, 5.915, 4.13], [11.852, 8.898, 4.121], [2.939, 11.857, 4.125], [2.936, 2.961, 4.126], [2.945, 5.929, 4.119], [2.948, 8.891, 4.116], [5.915, 11.85, 4.116], [5.911, 2.959, 4.12], [5.902, 5.941, 4.103], [5.911, 8.893, 4.112], [8.921, 11.87, 4.158], [8.912, 2.931, 4.133], [8.894, 5.935, 4.109], [8.883, 8.899, 4.117], [11.978, 11.73, 6.236], [11.956, 3.087, 6.25], [11.842, 5.949, 6.206], [11.849, 8.86, 6.194], [2.987, 11.859, 6.201], [2.985, 2.966, 6.203], [2.963, 5.932, 6.204], [2.964, 8.881, 6.199], [5.901, 11.87, 6.201], [5.905, 2.977, 6.422], [5.91, 5.932, 6.198], [5.907, 8.882, 6.196], [8.748, 11.736, 6.225], [8.62, 3.105, 6.594], [8.862, 5.948, 6.182], [8.87, 8.862, 6.191], [1.49, 4.473, 6.249], [1.463, 7.409, 6.241], [1.499, 10.34, 6.245], [4.424, 1.472, 6.246], [4.429, 7.415, 6.235], [7.432, 1.418, 6.169], [7.372, 4.543, 6.125], [7.397, 7.426, 6.227], [7.37, 10.332, 6.234], [10.364, 7.412, 6.232], [10.369, 10.384, 6.237], [4.433, 10.375, 6.235], [1.451, 13.339, 6.244], [4.418, 4.452, 6.243], [10.355, 4.426, 6.286], [7.105, 3.057, 8.696], [10.399, 1.438, 7.411]], "held_atoms": [0, 1, 2, 3, 4, 5, 6, 7, 8, 9, 10, 11, 12, 13, 14, 15, 16, 17, 18, 19, 20, 21, 22, 23, 24, 25, 26, 27, 28, 29, 30, 31], "kicked_atoms": [65, 96], "direction_of_the_kick": [0, 0, 1], "moves_of_over_0.2_Å_by_the_end_of_the_trial_at_15.18_eV": {"Mg 65": [-0.76, 0.0, 5.05], "Mg 66": [-0.11, -0.3, 0.53], "Mg 67": [-0.01, -0.13, 0.2], "Mg 69": [-0.29, -0.08, 0.39], "Mg 70": [-0.07, -0.05, 0.35], "Mg 77": [-0.16, 0.1, 0.4], "Mg 78": [-0.1, 0.01, 0.19], "O 80": [0.02, 0.03, 0.67], "O 81": [-0.05, -0.12, 0.2], "O 85": [0.18, 0.02, 0.14], "O 86": [-0.16, 0.01, 0.16], "O 92": [0.09, -0.22, 0.05], "O 94": [-0.37, 0.04, 0.7], "Cl 95": [-0.13, -0.04, 0.32], "Cl 96": [2.07, 2.17, 5.45]}}, "run_times": ["r²SCAN relaxation in VASP (97 atoms): 360 s on 16 vCPUs (AMD EPYC).", "single point in VASP (r²SCAN), 7 runs (95 to 97 atoms): 67 to 1,570 s each on 16 vCPUs (AMD EPYC, Intel Xeon).", "single points of a free atom or molecule in VASP, in several spin states (r²SCAN), 3 runs (2 atoms): 50 to 103 s each on 16 vCPUs (AMD EPYC).", "a leg of a r²SCAN trajectory in VASP, 4 runs (97 atoms): 3,520 to 4,926 s each on 16 vCPUs (AMD EPYC, Intel Xeon).", "single points in VASP (r²SCAN, r²SCAN+rVV10, PBEsol, RPBE), 2 runs (95 to 97 atoms): 193 to 493 s each on 16 vCPUs (AMD EPYC, Intel Xeon).", "single points of a free atom or molecule in VASP, in several spin states (r²SCAN, r²SCAN+rVV10, PBEsol, RPBE) (2 atoms): 80 s on 16 vCPUs (AMD EPYC).", "r²SCAN single point in VASP, with Bader's charges by critic2 (97 atoms): 132 s on 16 vCPUs (AMD EPYC).", "single points in VASP (r²SCAN, HSE06), 2 runs (95 to 97 atoms): 292 to 826 s each on 16 vCPUs (AMD EPYC).", "single points of a free atom or molecule in VASP, in several spin states (r²SCAN, HSE06) (2 atoms): 69 s on 16 vCPUs (AMD EPYC)."]}